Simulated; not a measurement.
{"defect": "F in place of O", "place": "9.2 Å from the electrode's outer plane at interface 1, in the amorphous SiO₂", "stack": "amorphous SiO₂ between TaN(001) electrodes with 4.0 more O per nm²", "series": ["F in place of O, in a stack of amorphous SiO₂ between TaN(001) electrodes with 4.0 more O per nm², by its depth", "Impurities in place of O in the middle of the oxide, in a stack of amorphous SiO₂ between TaN(001) electrodes with 4.0 more O per nm², by the element", "F in place of O in the middle of the oxide, for amorphous SiO₂ between electrodes, by the electrode"], "model": "The clean cell has 281 atoms and an area of 126 Å², with sides of 11.2 and 11.2 Å. It repeats the electrode and the oxide with no vacuum, so it's a shorted capacitor with two interfaces, whose outer planes of metal are 19.9 Å apart. The electrode is 5 atomic planes of stoichiometric rock-salt TaN(001). It has r²SCAN's lattice. The oxide has 5 O atoms beyond its formula for each interface. The learned potential PET-MAD melted the oxide and cooled it over 19 ps to its bulk's density, with springs that kept the electrode whole, the silica fully bonded and the layers from mixing. r²SCAN took the lowest of 3 such stacks, tried 28 local disturbances on it (none of the last round lowered it by over 0.06 eV), and relaxed its atoms and period. It is one model, and a real interface has many structures. A barrier comes from a straight line through the oxide's inner potentials, extended towards the metal, though in a glass they can bend. ", "method": "Plane-wave PAW DFT, with waves that fade out about a cutoff of 510 eV and end at 561, a shifted 2×2×1 k-mesh and 0.2 eV of Gaussian smearing, extrapolated to none. The meta-GGA r²SCAN and the screened hybrid HSE06 each relaxed all the atoms, and the meta-GGA LAK is a single point on r²SCAN's structures. Each functional's last run had a search for lower electronic states, and a free spin unless a note says otherwise. A hybrid gives the oxide the widest gap of these, and is the least suited to the metal. The learned potential PET-MAD relaxed 13 starts at this site. r²SCAN relaxed 1 of the resulting forms, and then the lowest with its ions moved as for a higher and a lower charge. HSE06 began from r²SCAN's lowest, from any near rival of another charge, and with those moves if a level lay near the Fermi level. Before r²SCAN's lowest form was chosen, another learned potential relaxed 64 distortions of the best so far, and r²SCAN relaxed 3 of the new forms that it gave. The lattice is the clean stack's. Every formation energy includes r²SCAN's step to a 4×4×1 mesh, which is +0.02 eV. The oxide's band edges are its bulk's in the same functional, lined up by the potential at its inner atoms. A glass's lie in the tails of its bands. The cell is neutral, so any charge on the defect comes from the electrodes, whose Fermi level sets it. Every value is for this cell's 8.0 × 10¹³ defects per cm², with no correction to a lone defect. Inside the oxide that density favours smaller charges, lowers a positive defect's levels and raises a negative one's. No value has vibrations or temperature.", "known_errors": "Against 10 measured barriers for electrons, in stacks with stoichiometric interfaces, HSE06 was 1.34 eV off on average (42% of their size), mostly too low. That failed our check, as it did no better between like cases than predicting no change. Against 8 measured barriers for electrons, in stacks with oxidised interfaces, HSE06 was 0.80 eV off on average (25% of their size), mostly too low. That failed our check, as it did no better between like cases than predicting no change. A defect's shift of the barrier had the measured sign in 9 of 9 cases in HSE06, as a median over sites, though 7 of those medians were under 0.1 eV. No formation energy or size of a shift was checked. Where this model's barriers differ from a real gate's, a defect inside the oxide can take another charge there, and its energy differs by about its charge times that. In r²SCAN, doubling the cell's area (at one k-point) lowered the formation energies of charged defects inside the oxide by 0.07 to 0.21 eV in HfO₂ (four cases, averaging 3.5% of their mean size) and by 0.4 to 0.5 eV in SiO₂ (three, 23%). It moved two in amorphous Al₂O₃ by −0.1 and +0.7 eV, the second of which had rebuilt the small cell's glass, and two at an interface by up to 0.06 eV. A harder search, from other random starts, agreed within 0.02 eV in 22 of 23 sampled cases, and lowered one O vacancy in a glass by 1.4 eV (23%). Both used only PET-MAD. Further starts from another learned potential lowered 5 of 50 cases by over 0.1 eV, by a median of 0.4 eV (19%) and up to 4.8, and the method says whether this case had those. No search annealed, so a lower form can still be missed, above all in a glass.", "notes": ["In LAK charge +1 is only 0.06 eV higher, and may well be the lower for a lone defect.", "By a continuum model that is good to about a factor of two, with a charge of +1 its periodic copies raise the formation energy by roughly 0.3 eV, against a lone defect's between the same electrodes."], "conventions": "A formation energy exchanges atoms with F₂ molecules and O₂ molecules. Edges and peaks count from the Fermi level, and the near atoms' places from the defect, with z rising through the oxide from interface 1 to 2. The barrier runs from the Fermi level to the oxide's conduction edge, and HSE06's is for its own relaxed stack. The bands' shift fades towards a far electrode because the two are shorted. A peak is one in the density of Kohn–Sham states on the oxide's atoms near the defect, between −5 and +2.8 eV, and isn't a charge transition level. An orbital of both spins that lay wholly on those atoms would count as two states. The defect's charge state counts from the clean site, and is inferred from the count of electrons, the spin and the electrode's gain of Bader electrons, where those agree. Other charge states are given if they were found within 0.7 eV in r²SCAN, or 0.35 in HSE06. The electrode's gain is a tenth to four fifths of the charge, since the oxide's polarisation offsets part of it, and its outer layer can take part.", "the_site_in_the_clean_stack_in_r²SCAN": [{"atom": "O224", "bonds_angstrom": ["Si 1.60", "Si 1.60"], "bader_charge": -1.68}], "formation_energy_eV": {"HSE06": 1.9, "LAK": 2.06, "r²SCAN": 2.03}, "inferred_charge_state": {"HSE06": "+1", "LAK": "0", "r²SCAN": "+1"}, "other_charge_states_found_eV_higher": {"LAK": {"+1": 0.06}, "r²SCAN": {"0": 0.18}}, "electron_barrier_of_the_clean_interface_eV": {"HSE06": 3.38, "LAK": 2.73, "r²SCAN": 3.01}, "agreement_of_the_functionals": {"formation_energy": "the same sign in all, with a spread of 0.16 eV, or 8% of its mean size"}, "relaxed_structure": {"HSE06": {"bonds_angstrom": {"F282": {"Si234": 1.71, "Si202": 1.76}}, "largest_move_of_a_host_atom_angstrom": {"within 5 Å": 0.17, "beyond": 0.18}, "near_atoms_angstrom": {"F282": [0.0, 0.0, 0.0], "Si234": [-0.55, 1.61, -0.2], "Si202": [0.71, -1.55, -0.44], "O230": [-2.05, 1.3, -0.6], "O157": [1.07, -2.03, 1.01], "O189": [0.49, 2.13, -1.3], "O251": [2.0, -1.07, -1.28], "O228": [-0.54, -2.31, -1.09], "O176": [-0.38, 2.4, 1.16], "O152": [1.11, 0.94, 3.09], "Si184": [1.24, -2.3, 2.62], "O212": [-0.01, -1.54, 3.41], "Si141": [3.67, -0.89, -1.25], "Si194": [0.57, 3.73, 1.49], "Si198": [-1.82, -3.36, -1.35], "Si213": [-3.11, 2.39, -1.24], "Si207": [0.84, 3.74, -1.5]}}, "r²SCAN": {"bonds_angstrom": {"F282": {"Si234": 1.71, "Si202": 1.77}}, "largest_move_of_a_host_atom_angstrom": {"within 5 Å": 0.17, "beyond": 0.08}}, "r²SCAN's other form, which is the lowest in LAK": {"place": "9.6 Å from the electrode's outer plane at interface 1, in the amorphous SiO₂", "bonds_angstrom": {"F282": {"Si234": 1.56}}, "largest_move_of_a_host_atom_angstrom": {"within 5 Å": 1.04, "beyond": 0.19}}}, "other_minima_without_the_electronic_search": {"HSE06": [{"eV_higher": 0.4, "bonded_to": "one Si", "spin_in_the_oxide_muB": 1.0}], "r²SCAN": [{"eV_higher": 0.18, "bonded_to": "one Si", "spin_in_the_oxide_muB": 1.0}, {"eV_higher": 0.42, "bonded_to": "one Si", "spin_in_the_oxide_muB": 1.0}]}, "electrons": {"HSE06": {"oxide_edges_nearest_the_defect_in_the_clean_stack_eV": {"valence": -4.13, "conduction": 3.34}, "those_edges_as_the_layer_of_defects_shifts_them_eV": {"valence": -5.37, "conduction": 2.11}, "peaks_that_it_adds_in_that_gap": [{"eV": 2.02, "state": "empty", "states_on_the_near_atoms": 1.3, "mostly_on": ["Si202", "O228", "O251", "F282"]}], "bader_electrons_gained_by_the_electrode": 0.43, "bader_charges": {"F282": -0.9, "Si234": 3.33, "Si202": 3.34}, "their_changes_from_the_clean_stack": {"Si234": -0.01, "Si202": -0.01}, "spin_on_the_near_atoms_muB": 0.0, "shift_of_the_oxide's_bands_eV_by_distance_from_that_interface": {"4 Å": -0.33, "6 Å": -1.03, "10 Å": -1.13, "13 Å": -0.9, "16 Å": -0.29}}, "LAK": {"oxide_edges_nearest_the_defect_in_the_clean_stack_eV": {"valence": -3.52, "conduction": 2.7}, "those_edges_as_the_layer_of_defects_shifts_them_eV": {"valence": -3.51, "conduction": 2.71}, "peaks_that_it_adds_in_that_gap": [{"eV": -0.94, "state": "filled", "states_on_the_near_atoms": 0.9, "mostly_on": ["Si202", "O251", "O228"]}, {"eV": 1.94, "state": "empty", "states_on_the_near_atoms": 0.7, "mostly_on": ["Si202", "O228", "O251"]}], "bader_electrons_gained_by_the_electrode": 0.01, "bader_charges": {"F282": -0.88, "Si234": 3.39}, "their_changes_from_the_clean_stack": {"Si234": 0.0}, "spin_on_the_near_atoms_muB": 0.9, "shift_of_the_oxide's_bands_eV_by_distance_from_that_interface": {"4 Å": 0.0, "6 Å": 0.0, "10 Å": 0.0, "13 Å": 0.0, "16 Å": 0.01}}, "r²SCAN": {"oxide_edges_nearest_the_defect_in_the_clean_stack_eV": {"valence": -3.38, "conduction": 2.98}, "those_edges_as_the_layer_of_defects_shifts_them_eV": {"valence": -4.58, "conduction": 1.78}, "peaks_that_it_adds_in_that_gap": [{"eV": 1.68, "state": "empty", "states_on_the_near_atoms": 1.3, "mostly_on": ["Si202", "O228", "O251", "F282"]}], "bader_electrons_gained_by_the_electrode": 0.43, "bader_charges": {"F282": -0.9, "Si234": 3.34, "Si202": 3.36}, "their_changes_from_the_clean_stack": {"Si234": -0.01, "Si202": -0.01}, "spin_on_the_near_atoms_muB": 0.0, "shift_of_the_oxide's_bands_eV_by_distance_from_that_interface": {"4 Å": -0.3, "6 Å": -0.99, "10 Å": -1.1, "13 Å": -0.88, "16 Å": -0.29}}}, "run_times": ["search of the defect's forms with the learned potential PET-MAD (281 atoms): 195 s on 16 vCPUs (AMD EPYC).", "relaxation with r²SCAN (281 atoms): 135 s on 16 vCPUs (AMD EPYC).", "single point with r²SCAN, 5 runs (281 atoms): 427 to 2,358 s each on 32 vCPUs (AMD EPYC, Intel Xeon).", "relaxation with r²SCAN, 6 runs (281 atoms): 838 to 1,655 s each on 32 vCPUs (AMD EPYC 9755, Intel Xeon).", "relaxations with a learned potential, and not DFT (281 atoms): 13 s on one shared H100.", "single point with HSE06, 2 runs (281 atoms): 190 to 192 s each on one H200.", "relaxation with HSE06 (281 atoms): 74 s on one H200.", "relaxation with HSE06, 2 runs (281 atoms): 2,017 to 4,169 s each on 60 vCPUs (Intel Xeon).", "run in the DFT code that needed a larger machine (281 atoms): 5,986 s on 60 vCPUs (Intel Xeon).", "single point with HSE06 (281 atoms): 247 s on one H100.", "single point with LAK, 3 runs (281 atoms): 741 to 1,447 s each on 32 vCPUs (AMD EPYC, Intel Xeon)."]}